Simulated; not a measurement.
{"formula": "Mn3Co4Ga", "space_group": "I4/mmm", "property": "magnetocrystalline anisotropy and orbital moments", "method": {"name": "r²SCAN with spin–orbit coupling, in the projected form, by second variation, summed by tetrahedra, without the spins' canting", "program": "dft", "known_error": "On 20 ferromagnetic metals in our tests, given their measured structures and orders, it had the measured easy direction for 16 and the anisotropy constant within a factor of two for 10, but another order can reverse its sign. r²SCAN has no unique form for spins that can tilt. On 60 random magnets with small cells, in the DFT code but with smearing, older PAW data and coarser k-meshes, the spin–orbit part in its multicollinear form, which we trust less, differed from the projected form's by a median of 21%, and had the other sign for 6."}, "notes": ["These values belong to the calculated collinear order, which may well not be the real one, and another order would have others.", "The anisotropy is for 0 K, and includes the dipolar energy. We haven't tested the orbital moments against measurements.", "An element's sites are numbered as they come in the structure.", "The remaining notes are on the crystal's structure and ground state.", "r²SCAN puts the magnetic metals Cr, Fe and Co too low in energy beside many of their compounds, so one that has been made can seem unstable, most of all where that element is among its competing phases.", "r²SCAN can give a metal moments that are too large, or that the real one lacks, and can choose the wrong order.", "r²SCAN's large moments on Mn made several metals' volumes over 5% too large in our tests."], "caution": "Some of these results are doubtful; see the notes after them.", "structure": {"cell": {"a": 4.003, "c": 11.417}, "sites": [["Mn", "2a", 0, 0, 0], ["Mn", "4e", 0, 0, 0.2513], ["Co", "8g", 0, 0.5, 0.1286], ["Ga", "2b", 0, 0, 0.5]], "relaxed_in": "r²SCAN", "starting_structure": "a calculated one from the Alexandria database"}, "values": {"anisotropy_constant_MJ_per_m3": -0.14, "anisotropy_energy_meV_per_magnetic_atom": -0.011, "easy_plane_at_right_angles_to": "c", "direction_is_clear_of_the_k_point_error": false, "spin_magnetisation_T": 1.55, "orbital_moments_μB": {"spins along c": {"Mn1": 0.015, "Mn2": 0.016, "Co": 0.02}, "spins along a": {"Mn1": 0.018, "Mn2": 0.012, "Co": 0.018}}}, "ground_state": {"method": "r²SCAN", "program": "dft", "energy_above_hull_meV_per_atom": 46, "magnetic_order": "ferromagnetic"}, "notes_on_the_results": {"notes": ["Spin–orbit coupling is added to the collinear state by second variation. In r²SCAN the spin moments within atomic spheres are Mn1 3.12, Mn2 2.85, Co 0.99, Ga −0.09 μB. The magnetic atoms are taken to be those of Mn1, Mn2 and Co.", "The spins come out lying in the plane at right angles to c. Along c they cost 0.0114 meV per magnetic atom more, so K = −0.140 MJ/m³, to within about 0.092 from the k-points and how they are summed. K is too near its error, so which direction is easier isn't settled.", "In meV per magnetic atom, the energy along a less that along c is made of +0.0057 from spin–orbit coupling in second variation with smearing, −0.0150 from removing the smearing and −0.0022 from the dipolar fields between the atoms (without a sample's shape). Half the change in each element's spin–orbit energy is Mn −0.0125, Co +0.0177, Ga +0.0010. That splits what two elements cause together equally between them, and would add up to the first part if second order were exact. The shares leave out what removing the smearing adds, so they are at best a rough guide to which element causes the anisotropy.", "Orbital moments are means over a site's atoms, projected on orthogonalised (Löwdin) atomic orbitals, in second variation, and positive where parallel to the atom's spin.", "The anisotropy field 2|K|/M would be 0.228 T, but no field, magnetic hardness or energy product is given as a value, since K's sign isn't settled.", "The elements' parts nearly cancel, so second variation may be far off a self-consistent result.", "The dipolar part is summed over the spin density of the run without spin–orbit coupling. It leaves out each atom's field on itself, taking an atom to be all the points that lie nearest to it. With touching spheres as the atoms, it would be −0.0023 meV per magnetic atom, in place of −0.0022.", "In its projected form, r²SCAN sees the spin density only along the direction that is being tested, so a tilt of the spins away from that direction has no exchange field. Symmetry lets the spins cant when they lie along some of these directions. The projected form leaves out the energy of that canting, which can exceed the whole anisotropy, and reverse its sign.", "The finest k-mesh has 13,824 points. The directions' energies are summed on it by tetrahedra, which have no smearing but converge more slowly with the k-mesh. The density, the spin and orbital moments and the elements' shares have a Gaussian smearing of 0.1 eV. The PAW data and the cutoff, of 561 eV, are the defaults of the DFT code."]}, "run_times": {"this_property": ["r²SCAN single point (8 atoms, 512 k-points, spin-polarised): 26 s on 4 vCPUs (Intel Xeon).", "NumPy and SciPy, dipolar sum over the spin density: 5 s on 4 vCPUs (Intel Xeon).", "r²SCAN single point with force-theorem magnetic anisotropy, continued from the converged state, 3 runs (8 atoms, 512 k-points, spin-polarised): from 78 s to 9.2 min (13,824-point k-mesh for the non-self-consistent bands) on 4 vCPUs (Intel Xeon), summing to 14 min.", "Together these used 60 vCPU-minutes."]}}